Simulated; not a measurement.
{"formula": "Fr3BiF8", "space_group": "P6_3mc", "property": "electric field gradients and quadrupole couplings", "method": {"name": "r²SCAN", "program": "dft", "known_error": "In our tests on 74 crystals, 83 quadrupole couplings of various elements lay typically 10% from the measured ones, and within 25% four times in five, though small ones can be far off."}, "notes": ["The gradients are for atoms at rest. Vzz is the tensor's principal value of largest size. A coupling is the size of eQVzz/h, for the isotope's tabulated quadrupole moment Q (Stone, IAEA, INDC(NDS)-0833, 2021, and for Bi arXiv:2503.19488). A site's number counts its element's sites in the structure's order. The gradients are calculated with harder PAW data than usual, which can change the gradients at elements other than Bi by about a tenth.", "Spin–orbit coupling is left out, which can move the gradients at and beside Bi. In our tests it moved some heavy elements' by next to nothing, and Bi's in Bi₂Se₃ by over half.", "The remaining notes are on the crystal's structure and ground state.", "Nearly all the compounds of Fr from which the hull is built are copies of like elements' compounds, so a missing competing phase is likelier than usual.", "The gap of a halide in r²SCAN is typically 25 to 35% too narrow, by our tests."], "values": {"sites": {"Fr": {"Vzz_1e21_V_per_m2": -9.98, "asymmetry": 0.11}, "Bi": {"Vzz_1e21_V_per_m2": -5.25, "asymmetry": 0.0, "Vzz_axis": "along c (towards a neighbouring F)", "isotope": "209Bi", "quadrupole_coupling_size_MHz": 53.5, "highest_NQR_line_MHz": 8.92}, "F1": {"Vzz_1e21_V_per_m2": -0.61, "asymmetry": 0.0}, "F2": {"Vzz_1e21_V_per_m2": 16.7, "asymmetry": 0.0}, "F3": {"Vzz_1e21_V_per_m2": 15.6, "asymmetry": 0.15}, "F4": {"Vzz_1e21_V_per_m2": 15.8, "asymmetry": 0.07}}}, "structure": {"cell": {"a": 9.224, "c": 7.184}, "sites": [["Fr", "6c", 0.1582, 0.8418, 0], ["Bi", "2b", "1/3", "2/3", 0.4965], ["F", "2a", 0, 0, 0.2538], ["F", "2b", "1/3", "2/3", 0.7856], ["F", "6c", 0.2091, 0.7909, 0.574], ["F", "6c", 0.4326, 0.5674, 0.3134]], "relaxed_in": "r²SCAN", "starting_structure": "a guess, made by putting other elements into another crystal's structure, with its cell estimated from like compounds, by learned potentials and a fit to DFT's volumes"}, "ground_state": {"method": "r²SCAN", "program": "dft", "energy_above_hull_meV_per_atom": 0, "magnetic_order": "none"}, "notes_on_the_results": {"notes": ["By Löwdin's projections, Bi's p orbital along the axis of Vzz holds 0.47 electrons, and the two across it 0.47 each on average. These counts move charge from anions to cations, so they compare only between sites with like neighbours, and to about 0.03 electron. In our tests an imbalance of under 0.2 electron followed the gradient poorly."]}, "run_times": {"this_property": ["r²SCAN single point with electric field gradients (24 atoms, 96 k-points, 800 eV cutoff): 5.2 min on 4 vCPUs (Intel Xeon).", "r²SCAN single point (24 atoms, 96 k-points): 2.6 min on 4 vCPUs (Intel Xeon).", "Together these used 31 vCPU-minutes."]}}